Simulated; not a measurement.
{"material": "amorphous Si₇₅N₂₅ at 2.651 g/cm³", "family": "covalent amorphous films", "design": {"base": "Si", "second": "N", "second_percent": 25, "third": null, "third_percent": 0, "fourth": null, "fourth_percent": 0, "packing": 104}, "nominal_atomic_percent": {"N": 25.0, "Si": 75.0}, "method": "One cell of this glass, which learned potentials quenched from the melt and DFT then relaxed. One cell's values scatter about the glass's. Springs hindered gas molecules from forming while it was hot, and where there is Si they also hinder any O from bonding to C or H. The density is an input. So fast a quench leaves far more dangling bonds than a real film has, and the composition may really crystallise or unmix. VASP then calculated the cells in r²SCAN+rVV10 at one k-point, without spin. A cell counts as relaxed if no force is over 0.15 eV/Å. A learned potential proposes how the ions follow a strain or a field, and directions in which it slides are pinned. That can leave one cell's modulus a fifth too high. The moduli are Voigt's averages, an upper bound. Neighbours are counted within 0.4 Å of the sum of their covalent radii but not across four-membered rings, and their means are over the atoms other than hydrogen. The mean bond length averages each kind of bond's median, and leaves out bonds to hydrogen. The formation energy is from the elements' crystals and molecules, whose runs had their own cutoff and k-meshes, with no correction. The electrons' responses are plain r²SCAN's. The spectrum is of independent electrons on a finer mesh, with the empty bands raised by HSE06's shift. The index is at 633 nm, from ε∞ in a finite field, with that spectrum's dispersion. A defect's absorption can pull a cell's index below √ε∞.", "check_against_measurements": {"summary": "Against measurements on deposited films, at their measured densities, this method's mean error, and its root-mean-square error in a change, were: Young's modulus 15% high and 31% (9 cases, and 4 with no value); index 31% high and 76% (10 cases, and 7 with no value); dielectric constant κ 4% low and 23% (13 cases, and 1 with no value). Over amorphous materials of all sorts, they were 1% high and 2% for 50 bond lengths, and 1% high and 13% for 53 coordination numbers. The index did no better than predicting no change. No formation energy or thermal conductivity was compared.", "properties": {"Young's modulus": {"bar": "missed, with an error in a change of 31%, against a bar of 22% and 143% for predicting no change", "least_change_taken_as_resolved": "37%"}, "dielectric constant κ": {"bar": "missed, with an error in a change of 23%, against a bar of 15% and 40% for predicting no change", "least_change_taken_as_resolved": "27%"}, "mean bond length": {"bar": "missed, with an error in a change of 2.7% among films, against a bar of 2% and 22% for predicting no change", "least_change_taken_as_resolved": "4%"}, "mean coordination number": {"bar": "missed, with an error in a change of 13% (15% among films), against a bar of 10% and 69% for predicting no change", "least_change_taken_as_resolved": "17%"}}, "failed": {"refractive index": "an error in a change of 76%, against a bar of 3.5% and 18% for predicting no change"}}, "atoms_in_the_cell": {"N": 24, "Si": 73}, "density_g_per_cm3": 2.651, "youngs_modulus_gpa": 156.624, "mean_coordination": 3.732, "mean_bond_length_angstrom": 2.104, "formation_energy_ev_per_atom": -0.239, "pressure_gpa": 3.321, "static_dielectric_constant": 16.326, "refractive_index": 3.818, "bulk_modulus_gpa": 114.739, "shear_modulus_gpa": 61.542, "electronic_dielectric_constant": 13.359, "hse06_gap_between_levels_at_gamma_ev": 0.666, "failures": [], "structure_from_the_learned_potential": {"cubic_cell_side_angstrom": 11.434, "positions_angstrom": {"N": [[10.261, 2.344, 0.474], [8.98, 2.912, 2.967], [7.764, 3.623, 0.423], [8.571, 0.568, 1.794], [1.096, 6.765, 4.835], [9.741, 8.189, 8.081], [10.643, 11.129, 0.091], [11.294, 0.664, 2.535], [0.234, 9.012, 6.282], [9.313, 0.553, 4.482], [0.578, 0.005, 5.046], [1.352, 11.254, 7.669], [10.019, 11.204, 6.995], [6.453, 1.093, 0.075], [7.06, 8.244, 7.352], [8.42, 5.791, 7.802], [7.746, 7.754, 9.93], [8.693, 4.108, 5.541], [11.126, 2.667, 4.66], [7.39, 6.64, 5.232], [10.017, 6.708, 5.804], [8.879, 9.223, 5.562], [7.948, 10.311, 11.096], [10.53, 5.143, 3.604]], "Si": [[6.268, 9.659, 7.985], [7.328, 3.061, 6.042], [10.95, 1.004, 4.196], [3.3, 7.214, 7.381], [0.512, 8.855, 1.574], [2.172, 5.392, 4.622], [3.713, 6.145, 9.361], [4.06, 10.01, 1.643], [1.825, 4.9, 8.923], [1.621, 8.018, 5.897], [0.198, 10.761, 6.531], [3.1, 9.554, 9.613], [2.165, 3.64, 10.823], [7.656, 4.542, 10.365], [4.101, 5.58, 5.956], [6.51, 7.132, 1.455], [5.777, 1.289, 9.896], [5.185, 8.582, 0.207], [4.538, 3.171, 10.602], [9.48, 10.652, 10.33], [4.054, 9.373, 7.532], [0.316, 7.648, 10.882], [7.587, 8.77, 2.719], [10.168, 0.824, 1.258], [9.4, 4.731, 8.853], [7.356, 8.349, 5.65], [8.795, 10.956, 5.768], [6.561, 0.109, 6.546], [2.68, 8.058, 1.879], [8.207, 7.439, 8.334], [5.766, 6.48, 4.604], [1.784, 4.345, 1.528], [9.813, 3.724, 4.25], [7.294, 11.296, 0.916], [7.389, 1.652, 8.052], [1.354, 3.092, 7.558], [11.332, 5.403, 10.105], [3.003, 1.89, 4.518], [9.992, 8.284, 2.796], [2.147, 11.196, 4.297], [5.932, 10.734, 2.866], [5.437, 5.389, 2.614], [4.415, 1.551, 6.409], [10.042, 6.931, 0.894], [0.031, 2.614, 10.677], [5.529, 4.637, 9.172], [3.383, 9.489, 5.293], [5.259, 3.785, 6.957], [2.543, 1.084, 7.942], [8.303, 1.339, 3.318], [3.147, 2.468, 2.241], [3.108, 7.693, 10.983], [10.862, 6.652, 4.32], [6.287, 1.519, 4.323], [1.042, 10.28, 9.085], [3.647, 0.357, 9.938], [1.176, 11.01, 2.17], [6.883, 9.246, 10.225], [1.25, 3.263, 5.214], [8.601, 5.745, 6.071], [3.168, 5.881, 2.554], [7.992, 6.636, 11.229], [10.604, 8.927, 9.354], [10.88, 5.02, 1.866], [10.107, 8.313, 6.43], [0.701, 0.335, 10.809], [10.653, 2.761, 8.471], [5.375, 3.02, 2.721], [2.882, 0.523, 0.785], [5.523, 8.87, 4.345], [9.254, 3.46, 1.313], [6.29, 2.723, 0.669], [9.508, 0.704, 8.404]]}}, "structure_relaxed_by_dft": {"cubic_cell_side_angstrom": 11.434, "positions_angstrom": {"N": [[10.283, 2.303, 0.451], [9.01, 2.918, 2.931], [7.814, 3.587, 0.372], [8.563, 0.555, 1.811], [1.066, 6.761, 4.865], [9.713, 8.173, 8.078], [10.612, 11.071, 0.108], [11.286, 0.656, 2.539], [0.199, 9.028, 6.296], [9.293, 0.614, 4.502], [0.555, 0.02, 5.062], [1.342, 11.26, 7.694], [10.0, 11.261, 7.03], [6.419, 1.079, 0.126], [7.048, 8.206, 7.321], [8.43, 5.772, 7.789], [7.726, 7.738, 9.932], [8.687, 4.099, 5.5], [11.154, 2.695, 4.636], [7.361, 6.633, 5.197], [9.971, 6.732, 5.773], [8.867, 9.278, 5.606], [7.929, 10.311, 11.106], [10.53, 5.167, 3.551]], "Si": [[6.26, 9.615, 7.983], [7.323, 3.068, 6.045], [10.943, 1.031, 4.199], [3.282, 7.208, 7.406], [0.497, 8.855, 1.487], [2.154, 5.402, 4.612], [3.82, 6.104, 9.326], [4.02, 10.023, 1.696], [1.889, 4.896, 8.909], [1.584, 8.02, 5.936], [0.174, 10.777, 6.555], [3.088, 9.432, 9.562], [2.205, 3.609, 10.789], [7.734, 4.534, 10.327], [4.074, 5.581, 5.962], [6.546, 7.134, 1.494], [5.745, 1.274, 9.942], [5.24, 8.642, 0.299], [4.575, 3.201, 10.601], [9.441, 10.697, 10.313], [4.056, 9.358, 7.475], [0.125, 7.702, 10.888], [7.664, 8.546, 3.005], [10.158, 0.8, 1.256], [9.504, 4.79, 8.851], [7.351, 8.377, 5.603], [8.786, 11.011, 5.793], [6.587, 0.082, 6.641], [2.649, 8.044, 1.795], [8.179, 7.418, 8.326], [5.711, 6.502, 4.614], [1.786, 4.368, 1.462], [9.834, 3.745, 4.21], [7.279, 11.286, 0.951], [7.355, 1.697, 8.093], [1.402, 3.089, 7.546], [11.417, 5.453, 10.135], [3.029, 1.868, 4.488], [10.05, 8.334, 2.804], [2.129, 11.201, 4.328], [5.838, 10.784, 2.976], [5.396, 5.434, 2.607], [4.473, 1.552, 6.412], [9.962, 6.947, 0.935], [0.1, 2.509, 10.674], [5.626, 4.608, 9.15], [3.301, 9.464, 5.27], [5.29, 3.814, 6.931], [2.576, 1.063, 7.947], [8.297, 1.375, 3.307], [3.148, 2.483, 2.23], [3.304, 7.624, 10.983], [10.848, 6.668, 4.303], [6.242, 1.555, 4.234], [1.048, 10.227, 9.088], [3.68, 0.211, 9.921], [1.161, 10.992, 2.176], [6.876, 9.232, 10.231], [1.283, 3.266, 5.201], [8.577, 5.743, 6.046], [3.125, 5.898, 2.538], [7.959, 6.609, 11.231], [10.539, 8.984, 9.316], [10.901, 5.03, 1.795], [10.081, 8.326, 6.433], [0.692, 0.247, 10.836], [10.706, 2.782, 8.484], [5.381, 3.086, 2.68], [2.891, 0.522, 0.761], [5.462, 8.941, 4.415], [9.308, 3.454, 1.278], [6.321, 2.743, 0.664], [9.491, 0.785, 8.431]]}}, "run_times": ["melt and quenches on learned NEPs in LAMMPS, and an anneal on PET-MAD-S 1.6, 6 runs (97 to 103 atoms): 4,538 to 6,012 s each on 4 vCPUs (AMD EPYC).", "r²SCAN+rVV10 relaxation in VASP, 6 runs (97 to 103 atoms): 346 to 953 s each on 16 vCPUs (AMD EPYC, Intel Xeon).", "r²SCAN response to a field in VASP, 4 runs (97 to 103 atoms): 782 to 5,104 s each on 16 vCPUs (AMD EPYC).", "r²SCAN+rVV10 force constants in VASP, 3 runs (97 to 103 atoms): 390 to 863 s each on 16 vCPUs (AMD EPYC, Intel Xeon).", "r²SCAN+rVV10 elastic constants in VASP, 6 runs (97 to 103 atoms): 668 to 1,788 s each on 16 vCPUs (AMD EPYC).", "HSE06 levels in VASP, 4 runs (97 to 103 atoms): 106 to 166 s each on 16 vCPUs (AMD EPYC).", "r²SCAN optical spectrum in VASP, 4 runs (97 to 103 atoms): 375 to 860 s each on 16 vCPUs (AMD EPYC).", "a step, with no result: 10,118 s on 16 vCPUs (AMD EPYC)."]}